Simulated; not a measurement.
{"formula": "HfPd3Pt4", "space_group": "Immm", "property": "orbital make-up of the electronic states", "method": {"name": "r²SCAN, with Löwdin's projections of the states", "program": "our DFT code", "known_error": "In our tests on 61 crystals, our DFT code and VASP agreed within 0.05 eV on a centre and 1 point on a share nine times in ten, but another choice of orbitals often changes a share by 10 to 60% of itself, and typically moves a centre by 0.1 eV, or by 0.3 for an early metal's d and 0.7 for a metal's p."}, "notes": ["Our DFT code projects the states on free atoms' orbitals, made orthogonal by Löwdin's method, and our own script averages over energy, so counts and shares are approximate.", "A shell's centre is the mean energy of the middle 80% of its filled states, over all its element's atoms, and its marks are the means around their 10% and 90% points. Its count includes its share of the bonds, so a formally empty shell has one too.", "Energies are from the Fermi level, and states are counted down to −12 eV, or −17 for Hf 5d. A shell may have gaps between its marks, so its centre is a mean and needn't be a level. Weight in a distant band can pull a mark far out, and the centre too.", "Densities of states are of both spins, and are converged to about 5%, except beside narrow peaks and in dips. Those at the Fermi level are averaged over about 0.1 eV, so beside a steep edge they take in its tail.", "The rest of the states lies in shells that aren't named, such as most elements' outer s, or in no orbital, as between the atoms. Most metals' empty p shells aren't projected on, so their neighbours' counts and shares take in part of that weight.", "These states are calculated without spin–orbit coupling, which would split Hf 5d and Pt 5d."], "values": {"filled_shells": {"Hf 5d": {"electrons_per_atom": 2.8, "centre_eV": -3.51, "lower_mark_eV": -5.7, "upper_mark_eV": -1.2}, "Pd 4d": {"electrons_per_atom": 9.2, "centre_eV": -3.19, "lower_mark_eV": -5.4, "upper_mark_eV": -1.0}, "Pt 5d": {"electrons_per_atom": 9.0, "centre_eV": -3.11, "lower_mark_eV": -5.5, "upper_mark_eV": -0.7}}, "states_at_the_fermi_level_per_eV_per_atom": 0.6, "mean_states_per_eV_per_atom_in_ranges_from_the_fermi_level": {"−1.5 to 0 eV": 1.14, "−0.3 to 0 eV": 0.9, "0 to 0.3 eV": 0.49, "0 to 1.5 eV": 0.42}, "shares_at_the_fermi_level_percent": {"Pt 5d": 60, "Pd 4d": 27, "Hf 5d": 3, "the rest": 11}, "states_at_the_fermi_level_per_eV_per_atom_of_its_element": {"Hf 5d": 0.12, "Pd 4d": 0.44, "Pt 5d": 0.72}}, "structure": {"cell": {"a": 3.925, "b": 3.958, "c": 16.009}, "sites": [["Hf", "2a", 0, 0, 0], ["Pd", "2c", 0.5, 0.5, 0], ["Pd", "4j", 0.5, 0, 0.1235], ["Pt", "4i", 0, 0, 0.2538], ["Pt", "4j", 0.5, 0, 0.3773]], "relaxed_in": "r²SCAN", "starting_structure": "a calculated one from the Alexandria database"}, "ground_state": {"method": "r²SCAN", "program": "our DFT code", "energy_above_hull_meV_per_atom": 51, "magnetic_order": "none"}, "notes_on_the_results": {"notes": ["Within 1.5 eV of the Fermi level the density of states, per eV and atom and averaged over about 0.1 eV, is highest (1.47) at −1.30 eV. Within 1.5 eV of the Fermi level it is lowest (0.29) at the upper end of that range."]}, "run_times": {"this_property": ["Our DFT code, r²SCAN single point with density of states (8 atoms, 9×9×9 k-mesh, 17×17×17 k-mesh for the density of states): 70 s on 16 vCPUs (Intel Xeon)."]}}